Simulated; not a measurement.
{"film": "amorphous Ga–Zn oxide (Ga:Zn = 1:1)", "defect": "one H in an oxygen vacancy", "method": "Plane-wave PAW DFT in VASP 6.6.1, with the potentials In_d, Ga_d_GW, Zn, O and H, at 450 eV, in a periodic amorphous cell of about 72 metal atoms, made self-consistent at the one k-point (¼, ¼, ¼). Each run begins with a rough one in PBEsol, which in a charged cell gives a BRMIX warning, as it starts from neutral atoms. Every run is a single point at a structure that r²SCAN relaxed in our DFT code, in a cell that a learned potential had quenched. A defect's structure is a minimum from a search about one site. It needn't be the lowest there, nor its charge the stable one. The cell has one defect for about 100 O, and a uniform background cancels any charge. Its O are matched to the perfect film's by the least movement, which also names any vacant site, and a distance from the defect is from the nearest of that site and its H. r²SCAN and LAK are meta-GGAs, and HSE06 is a screened hybrid. A hyperfine coupling, as ESR or ENDOR sees it, is between the cell's one unpaired electron and a nucleus, with the atoms at rest, scalar relativity and no spin–orbit coupling. It has an isotropic (Fermi contact) part and a dipolar one, and its principal values include both. The core's polarisation is included for O, and left out for the metals. The nuclear g-factors are 5.586 for ¹H, −0.758 for ¹⁷O, 1.231 for ¹¹⁵In, 1.344 for ⁶⁹Ga and 0.350 for ⁶⁷Zn, from PySCF's table. An atom's spin is that within its own sphere, so the atoms' spins add up to less than one, and H's small sphere holds only about 37% of a neutral H atom's. The spread is the share of the atoms over which the spin lies, by the participation ratio of their spins' sizes. The pattern's standard deviation is that in field of all the ESR lines together, resolved splittings included, from the couplings of all the cell's In, Ga and H, taken as those isotopes, over all directions, at a g of 2 and in a much greater field. It isn't one line's width, and where one nucleus gives most of it, ESR may see separate lines. In, Ga and Zn count as bonded to O within 2.65, 2.35 and 2.5 Å, and to H within 2.45, 2.2 and 2.25, and H to O within 1.3.", "film's_making": "The film is modelled by 8 cubic, periodic and stoichiometric cells of 162 atoms, with no surface and no hydrogen of their own. A learned potential cooled each from a melt, at 10 K/ps from 1,900 to 700 K, at no pressure. r²SCAN relaxed the cells to zero pressure, though a cube keeps a shear stress of about 1 GPa, and aged them: it put a vacancy (neutral, and +2) or a proton at each O, or a hydride beside each metal atom, relaxed, undid that and relaxed again, and kept any form that was over 0.04 eV lower with no O–O or metal–metal bond. A wider search can still find lower ones. A sputtered or ALD film isn't made so, and its structure may differ.", "known_errors": "Such a form is almost never the stable one, and many sites have none. Of about 2,100, 99% lay over the mean of the two neighbouring charges in HSE06, and a neutral H atom by 1.7 to 3.2 eV. In eight small radicals in r²SCAN, each element's largest principal values were on average within 3% of those of PySCF with all electrons. In another, whose spin lies in a p orbital of O, r²SCAN's isotropic part there was 50% too large, and HSE06's 4%. At a Zn with spin in its d shell, the core's term that is left out can exceed the isotropic coupling. In six defects' cells in r²SCAN, four k-points moved the largest isotropic coupling by at most 3%, though in three the gap closed, so a larger cell, which wasn't tried, might not hold the electron so. LAK's and HSE06's values are at r²SCAN's structure, and would differ at their own. No second code has repeated a film.", "lab_check": "Against the largest principal values at ten nuclei, of interstitial Zn in ZnSe, H in CaF₂, muonium in MgO and the radicals ZnH, GaO and InO, HSE06's median miss was 5%, with eight within 30%, which passes our bars of 15% and three quarters. r²SCAN's was 5%, and LAK's 6%. But the only Ga and In among them, in GaO and InO, were 46 and 68% too small in HSE06, 30 and 44% in r²SCAN, and 10 and 12% in LAK. We found no measured coupling of a vacancy, or in a film.", "series": "Hyperfine couplings: single H atoms in oxygen vacancies in amorphous Ga–Zn oxide (Ga:Zn = 1:1)", "cell": {"name": "cell 8, site 98", "atoms_with_no_defect": "Ga36 Zn36 O90", "side_Å": 12.65, "film's_density_g/cm³": 5.17}, "charge": "0", "hydrogen_is": "H on metal", "metals_about_the_vacant_site_in_the_perfect_film": "GaZn3", "atoms_within_4_Å_of_the_defect_or_described_below,_by_their_numbers_in_this_cell,_xyz_in_Å": "the vacant site: -0.12 -0.58 0.28; H 161: 0.00 0.00 0.00; Zn 51: -1.14 1.13 0.49; Zn 41: 1.57 -0.53 0.26; O 130: -0.09 -2.51 -0.07; Ga 9: -1.14 -1.68 -1.35; O 83: -1.20 0.51 2.41; O 128: -2.07 -0.05 -1.65; O 110: 0.23 1.44 -2.28; Zn 70: -1.62 -2.65 1.25; O 146: 0.21 2.65 0.66; O 136: 1.91 0.42 2.03; O 127: 2.30 -0.50 -1.57; Zn 40: 0.47 -0.15 3.22; O 141: 2.52 -2.19 0.81; Ga 6: 1.62 2.24 1.77; O 108: -2.79 -2.33 -0.58; Ga 27: 1.56 -3.40 -0.22; Zn 38: 0.83 3.01 -1.26; Ga 31: 1.95 0.92 -2.67; O 90: -0.32 -1.82 -2.96; O 79: -2.86 1.97 0.22; Ga 1: -1.40 1.06 -3.02; Zn 65: -3.11 -0.55 2.29; O 99: -0.02 -1.94 3.89; O 118: 2.62 2.39 -1.77; Ga 35: -6.11 0.07 0.74; Ga 34: -1.92 1.77 3.55", "about_this_form": ["In r²SCAN this form's highest filled level lies over the conduction edge or within 0.3 eV of it, so in a larger cell the band may take its electrons."], "electrons": "one more than O²⁻, OH⁻, H⁻ and H₂ need", "spin's_spread": {"r²SCAN": 0.056, "LAK": 0.051, "HSE06": 0.044}, "atom_with_the_most_spin_in_its_sphere": {"r²SCAN": "Zn 70", "LAK": "Zn 70", "HSE06": "Zn 70"}, "nuclei,_which_are_any_H_and_the_atoms_with_the_most_spin_or_contact_density": [{"nucleus": "¹H of atom 161", "neighbours_(and_how_many_O_each_metal_has)": "Zn at 1.67 Å (3 O), Zn at 1.68 Å (3 O); nearest O at 2.52 and 2.65 Å", "spin_in_s,_p_and_d": {"r²SCAN": "0.007 0.000 0.000", "LAK": "0.006 0.000 0.000", "HSE06": "0.006 0.000 0.000"}, "isotropic_coupling_MHz": {"r²SCAN": 29.6, "LAK": 25.2, "HSE06": 22.8}, "principal_values_MHz": {"r²SCAN": [28.2, 28.4, 32.2], "LAK": [23.7, 23.9, 27.9], "HSE06": [21.1, 21.3, 25.9]}}, {"nucleus": "⁶⁷Zn of atom 70", "neighbours": "O at 1.92, 2.02 and 2.19 Å; nearest metal Zn at 2.78 Å", "from_the_defect_Å": 2.73, "in_the_perfect_film": "O at 1.91, 1.92, 1.95 and 2.14 Å; nearest metal Ga at 2.84 Å", "moved_from_there_Å": 2.11, "spin_in_s,_p_and_d": {"r²SCAN": "0.082 0.050 0.005", "LAK": "0.087 0.055 0.003", "HSE06": "0.090 0.054 0.006"}, "isotropic_coupling_MHz": {"r²SCAN": 382, "LAK": 388, "HSE06": 407}, "principal_values_MHz": {"r²SCAN": [371, 374, 399], "LAK": [377, 380, 408], "HSE06": [396, 399, 427]}}, {"nucleus": "⁶⁷Zn of atom 65", "neighbours": "O at 1.94, 2.02, 2.18 and 2.22 Å; nearest metal Zn at 2.78 Å", "from_the_defect_Å": 3.61, "in_the_perfect_film": "O at 1.88, 1.98, 2.00 and 2.12 Å; nearest metal Ga at 2.79 Å", "moved_from_there_Å": 0.39, "spin_in_s,_p_and_d": {"r²SCAN": "0.066 0.039 0.009", "LAK": "0.067 0.042 0.008", "HSE06": "0.073 0.042 0.009"}, "isotropic_coupling_MHz": {"r²SCAN": 304, "LAK": 300, "HSE06": 326}, "principal_values_MHz": {"r²SCAN": [294, 298, 318], "LAK": [290, 293, 316], "HSE06": [316, 320, 342]}}, {"nucleus": "¹⁷O of atom 83", "neighbours_(and_how_many_O_each_metal_has)": "Ga at 1.84 Å (4 O), Zn at 1.97 Å (4 O), Zn at 2.02 Å (3 O), Zn at 2.18 Å (4 O)", "from_the_defect_Å": 2.63, "in_the_perfect_film": "Ga at 1.85 Å (4 O), Zn at 1.99 Å (4 O), Zn at 2.00 Å (4 O), Zn at 2.12 Å (5 O)", "moved_from_there_Å": 0.35, "spin_in_s,_p_and_d": {"r²SCAN": "0.010 0.040 0.000", "LAK": "0.010 0.045 0.000", "HSE06": "0.011 0.038 0.000"}, "isotropic_coupling_MHz": {"r²SCAN": -94, "LAK": -96, "HSE06": -103}, "principal_values_MHz": {"r²SCAN": [-86, -86, -110], "LAK": [-88, -88, -112], "HSE06": [-95, -95, -119]}}, {"nucleus": "¹⁷O of atom 108", "neighbours_(and_how_many_O_each_metal_has)": "Ga at 1.91 Å (4 O), Ga at 1.94 Å (4 O), Zn at 2.03 Å (4 O), Zn at 2.19 Å (3 O)", "from_the_defect_Å": 3.31, "in_the_perfect_film": "Ga at 1.83 Å (4 O), Ga at 1.93 Å (5 O), Zn at 1.96 Å (4 O)", "moved_from_there_Å": 0.17, "spin_in_s,_p_and_d": {"r²SCAN": "0.006 0.034 0.000", "LAK": "0.006 0.037 0.000", "HSE06": "0.007 0.034 0.000"}, "isotropic_coupling_MHz": {"r²SCAN": -59.3, "LAK": -60.2, "HSE06": -62.0}, "principal_values_MHz": {"r²SCAN": [-52.3, -52.4, -73.4], "LAK": [-53.1, -53.3, -74.3], "HSE06": [-54.7, -54.7, -76.6]}}, {"nucleus": "⁶⁹Ga of atom 35", "neighbours": "O at 1.79, 1.84, 1.87 and 1.89 Å; nearest metal Zn at 2.80 Å", "from_the_defect_Å": 6.04, "in_the_perfect_film": "O at 1.80, 1.84, 1.87 and 1.90 Å; nearest metal Zn at 2.81 Å", "moved_from_there_Å": 0.07, "spin_in_s,_p_and_d": {"r²SCAN": "0.005 0.002 0.000", "LAK": "0.004 0.002 0.000", "HSE06": "0.004 0.002 0.000"}, "isotropic_coupling_MHz": {"r²SCAN": 91.9, "LAK": 83.7, "HSE06": 76.4}, "principal_values_MHz": {"r²SCAN": [90.0, 90.3, 95.3], "LAK": [81.7, 82.0, 87.5], "HSE06": [74.5, 74.8, 80.0]}}, {"nucleus": "⁶⁹Ga of atom 34", "neighbours": "O at 1.84, 1.84, 1.85 and 1.85 Å; nearest metal Zn at 2.89 Å", "from_the_defect_Å": 4.41, "in_the_perfect_film": "O at 1.83, 1.85, 1.86 and 1.87 Å; nearest metal Zn at 2.79 Å", "moved_from_there_Å": 0.06, "spin_in_s,_p_and_d": {"r²SCAN": "0.004 0.002 0.001", "LAK": "0.003 0.002 0.001", "HSE06": "0.003 0.002 0.001"}, "isotropic_coupling_MHz": {"r²SCAN": 70.8, "LAK": 62.4, "HSE06": 63.9}, "principal_values_MHz": {"r²SCAN": [68.7, 69.4, 74.2], "LAK": [60.1, 60.7, 66.3], "HSE06": [61.8, 62.4, 67.6]}}], "ESR_pattern's_standard_deviation_mT": {"whole": {"r²SCAN": 6.4, "LAK": 5.4, "HSE06": 5.1}, "without_the_nucleus_that_adds_most": {"r²SCAN": 5.3, "LAK": 4.3, "HSE06": 4.0}}, "run_times": ["r²SCAN single point with spin, and hyperfine couplings, in VASP (162 atoms): 1,790 s on 16 vCPUs (AMD EPYC).", "LAK single point with spin, and hyperfine couplings, in VASP (162 atoms): 1,960 s on 16 vCPUs (Intel Xeon).", "HSE06 single point with spin, and hyperfine couplings, in VASP (162 atoms): 8,909 s on 32 vCPUs (Intel Xeon)."]}